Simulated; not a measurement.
{"formula": "DyPN2", "space_group": "Pmmn", "property": "effective masses", "method": {"name": "r²SCAN without spin–orbit coupling or phonons, as the bare bands' conductivity masses, averaged over each edge's carriers at 300 K", "program": "Our DFT code and BoltzTraP2 26.3.1"}, "notes": ["A carrier's mass is the harmonic mean over directions.", "The distance to the next band is the least at one k-point, among the states within 0.1 eV of the edge.", "Real 4f levels, which are left out, can lie within the gap, and then take the place of a band edge.", "Coordinates of k are in the reciprocal axes of the conventional cell.", "The remaining notes are on the crystal's structure and ground state.", "Dy is calculated as trivalent, with its 4f electrons held in the core, so their moment and levels are left out. Its PAW file is pslibrary's, regenerated with an added f projector that was set by agreement with VASP."], "caution": "Some of these results are doubtful; see the notes after them.", "values": {"electron_mass_mₑ": 0.7, "electron_masses_by_direction_mₑ": {"along b": 0.62, "along c": 0.72, "along a": 0.78}, "electron_density_of_states_mass_mₑ": 1.1, "effective_density_of_conduction_states_at_300_K_per_cm3": 2.8e+19, "conduction_bottom_at": "near k = (0.48, 0, 0)", "distance_to_the_next_conduction_band_eV": 0.0, "hole_mass_mₑ": 0.7, "hole_masses_by_direction_mₑ": {"along c": 0.33, "along b": 1.5, "along a": 1.6}, "hole_density_of_states_mass_mₑ": 1.4, "effective_density_of_valence_states_at_300_K_per_cm3": 4.3e+19, "valence_top_at": "near k = (0, 0.24, 0.5)", "distance_to_the_next_valence_band_eV": 0.53}, "structure": {"origin_choice": 2, "cell": {"a": 3.589, "b": 5.684, "c": 6.064}, "sites": [["Dy", "2a", 0.25, 0.25, 0.1471], ["P", "2a", 0.25, 0.25, 0.6535], ["N", "4e", 0.25, 0.0181, 0.8008]], "relaxed_in": "r²SCAN", "starting_structure": "a calculated one from the Alexandria database"}, "ground_state": {"method": "r²SCAN", "program": "our DFT code", "energy_above_hull_meV_per_atom": 259, "magnetic_order_without_4f_moments": "none"}, "notes_on_the_results": {"notes": ["The gap of these bands, 0.98 eV, is well under HSE06's, 1.72, so their edges may be other states than the real ones, or have other shapes.", "The remaining notes are on the crystal's structure and ground state.", "At its size, the gap in r²SCAN is typically 20 to 40% too narrow, by our tests, and can be under half the real one."], "on_the_method": {"known_error": "These bands' gap is far from HSE06's, which our tests don't cover, and a light band's mass can then be off by a factor of two or more."}}, "run_times": {"this_property": ["Our DFT code, r²SCAN single point with band energies, 3 runs (8 atoms, 200 k-points): from 11 s (bands at 1 k-point) to 15 s (bands at 81 k-points) on 4 vCPUs (Intel Xeon), summing to 39 s.", "Our DFT code, r²SCAN single point with band energies, 4 runs (8 atoms, 200 k-points): from 5 s (bands at 237 k-points) to 10 s (bands at 320 k-points) on 16 vCPUs (Intel Xeon), summing to 31 s.", "BoltzTraP2, band interpolation and Boltzmann transport (8 atoms, 4 bands, 733 irreducible k-points): 35 s on 4 vCPUs (AMD EPYC).", "Together these used 13 vCPU-minutes."]}}